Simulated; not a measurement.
{"formula": "W3Te2Se2S2", "space_group": "P3m1", "property": "relaxed structure and formation energy", "method": {"name": "r²SCAN+rVV10", "program": "our DFT code", "known_error": "On layered crystals in our tests, it missed measured formation enthalpies by 0.08 eV per atom and volumes by 1.9% on average. Its competing phases and elements may have used any of our builds. Put on one zero, their energies agreed within 0.13 meV per atom in nine of ten, but about one magnetic run in fifty ended in another state."}, "notes": ["A learned potential took the relaxation's first steps, and DFT finished it. No distortion of lower symmetry was looked for, except any that an order of spins or orbitals brings, so the crystal may be unstable against one.", "The values with spin–orbit coupling rest on a further run, with no atom moved. All the others leave it out. In our tests on six compounds, our DFT code and VASP differed by 0.01 eV per atom on average in the coupling's effect on the formation energy. The states at the Fermi level that it has with the coupling are averaged over about 0.1 eV.", "The hull is built from a list of measured and predicted phases of these elements, in the same method. Most of those were relaxed by a learned potential and then loosely by DFT, which in a few left the potential's cell as it was.", "In our tests the cohesive energies of 22 transition metals missed by 0.4 eV per atom on average, and a compound carries its elements' errors in proportion.", "A label such as W1 counts that element's sites, in the structure's order."], "caution": "Some of these results are doubtful; see the notes after them.", "structure": {"cell": {"a": 3.323, "c": 20.616}, "sites": [["W", "1a", 0, 0, 0], ["W", "1a", 0, 0, 0.3669], ["W", "1b", "1/3", "2/3", 0.6743], ["Te", "1b", "1/3", "2/3", 0.0916], ["Te", "1b", "1/3", "2/3", 0.9083], ["Se", "1b", "1/3", "2/3", 0.2865], ["Se", "1b", "1/3", "2/3", 0.4472], ["S", "1a", 0, 0, 0.6009], ["S", "1a", 0, 0, 0.7478]], "relaxed_in": "r²SCAN+rVV10", "before_relaxation": {"source": "a calculated one from the Alexandria database", "space_group": "P3m1", "cell": {"a": 3.346, "c": 22.768}, "sites": [["W", "1a", 0, 0, 0], ["W", "1a", 0, 0, 0.3669], ["W", "1b", "1/3", "2/3", 0.6762], ["Te", "1b", "1/3", "2/3", 0.0838], ["Te", "1b", "1/3", "2/3", 0.9162], ["Se", "1b", "1/3", "2/3", 0.2934], ["Se", "1b", "1/3", "2/3", 0.4404], ["S", "1a", 0, 0, 0.6094], ["S", "1a", 0, 0, 0.743]]}}, "values": {"formation_energy_eV_per_atom": -0.467, "energy_above_hull_meV_per_atom": 81, "cohesive_energy_eV_per_atom": 5.11, "band_gap_eV": 0.06, "gap_is_direct": false, "least_direct_gap_eV": 0.15, "density_g_per_cm3": 8.66, "volume_Å3_per_atom": 21.91, "magnetic_order": "none", "formation_energy_with_spin_orbit_eV_per_atom": -0.441, "band_gap_with_spin_orbit_eV": 0.0, "states_at_fermi_level_with_spin_orbit_per_eV_per_atom": 0.04, "dimensions_of_bonding": 2, "is_polar": true, "nearest_neighbours_Å": {"W–S": 2.44, "W–Se": 2.54, "W–Te": 2.69}, "neighbours": {"W1": "6 Te at 2.69 Å and 6 W at 3.32 Å [WTe₆ trigonal prism]", "W2": "6 Se at 2.54 Å and 6 W at 3.32 Å [WSe₆ trigonal prism]", "W3": "6 S at 2.44 Å and 6 W at 3.32 Å [WS₆ trigonal prism]", "Te1 and Te2": "3 W at 2.69 Å", "Se1 and Se2": "3 W at 2.54 Å", "S1 and S2": "3 W at 2.44 Å"}, "lowest_mixture_of_other_formulas": [{"formula": "WS2", "space_group": "P6_3/mmc", "share_of_atoms": 0.333, "formation_energy_eV_per_atom": -0.916, "structure_is_from": "the Materials Project"}, {"formula": "WSe2", "space_group": "P6_3/mmc", "share_of_atoms": 0.333, "formation_energy_eV_per_atom": -0.614, "structure_is_from": "the Materials Project"}, {"formula": "WTe2", "space_group": "Pmn2_1", "share_of_atoms": 0.333, "formation_energy_eV_per_atom": -0.115, "structure_is_from": "the Materials Project"}], "energy_above_that_mixture_meV_per_atom": 81}, "notes_on_the_results": {"notes": ["With a gap as narrow as this crystal's, r²SCAN+rVV10 can put the wrong valley lowest, as it does in Ge.", "Through its 6 Te, W1 shares edges with 6 W. Through its 6 Se, W2 shares edges with 6 W. Through its 6 S, W3 shares edges with 6 W.", "The strongest bonds, judged by their lengths, form layers, and the shortest contact between those is Se–S at 3.70 Å.", "The formation energy is relative to bcc W, trigonal Te, trigonal Se and orthorhombic S₈.", "No lower state came from starting with parallel spins.", "The band gap is indirect, from L to K. The least direct gap lies at H.", "With spin–orbit coupling it has no gap, as the valence and conduction bands touch.", "In r²SCAN+rVV10, a gap as narrow as this crystal's is often half the real one, or less."]}, "run_times": {"relaxation_and_ground_state": ["The learned potential PET-MAD, first guess at the structure, which DFT may not use (9 atoms): 12 s on 4 vCPUs (AMD EPYC).", "Our DFT code, r²SCAN+rVV10 single point, 6 runs (9 atoms): from 13 s (225 k-points, light settings) to 23 s (225 k-points, spin-polarised, light settings) on 4 vCPUs (AMD EPYC), summing to 1.9 min.", "Our DFT code, r²SCAN+rVV10 relaxation, 3 runs (9 atoms): from 13 s (242 k-points, 5 steps) to 14 s (450 k-points, 4 steps) on 16 vCPUs (AMD EPYC), summing to 41 s.", "Our DFT code, r²SCAN+rVV10 single point with band energies (9 atoms, 288 k-points, bands at 174 k-points): 17 s on 16 vCPUs (AMD EPYC).", "Our DFT code, r²SCAN+rVV10 single point with band energies, 2 runs (9 atoms, 288 k-points): 23 s (bands at 31 k-points) and 24 s (bands at 21 k-points) on 4 vCPUs (AMD EPYC).", "Our DFT code, r²SCAN+rVV10+SOC single point with band energies (9 atoms, 200 k-points, bands at 11 k-points): 17 s on 16 vCPUs (AMD EPYC).", "Our DFT code, r²SCAN+rVV10+SOC single point with density of states (9 atoms, 144 k-points, 1,152-point k-mesh for the density of states): 2.1 min on 16 vCPUs (AMD EPYC).", "Together these used 65 vCPU-minutes."]}}